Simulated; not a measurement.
{"formula": "YAuGe", "space_group": "P6_3mc", "property": "sound speeds, the Debye temperature, and rough estimates of the thermal conductivity", "method": {"name": "Christoffel's equation for sound, starting from the crystal as relaxed in r²SCAN+D4", "program": "dft", "run_in": "r²SCAN+D4", "by_quantity": ["Debye temperature, longitudinal speed of sound, transverse speed of sound: r²SCAN+D4, from the elastic constants"], "in_general": "The elastic constants, from strained cells in the ground state's own method, give the speeds and the Debye temperature. Cahill's model gives the conductivity of a glass, and Slack's formula a rough one for the crystal, with no scattering calculated and the anharmonicity guessed from Poisson's ratio. In our test on 51 measured crystals, with r²SCAN's elastic constants, Slack's was typically off by a factor of 2.6, either way. The ground state's own program gives the stresses. Our own scripts fit the elastic constants to them, and apply the published formulas."}, "values": {"longitudinal_sound_speed_of_a_polycrystal_in_km/s": 4.24, "shear_sound_speed_of_a_polycrystal_in_km/s": 2.32, "Debye_mean_of_the_sound_speeds_in_km/s": 2.57, "highest_sound_speed_in_any_direction_in_km/s": 4.5, "lowest_sound_speed_in_any_direction_in_km/s": 2.06, "acoustic_impedance_of_a_polycrystal_in_MRayl": 40.6, "Debye_temperature_from_the_elastic_constants_in_K": 279, "least_lattice_thermal_conductivity_at_300_K_by_Cahill's_model_in_W/(m_K)": 0.62, "lattice_thermal_conductivity_at_300_K_by_Slack's_formula_in_W/(m_K)": null}, "structure": {"cell": {"a": 4.414, "c": 7.368}, "sites": [["Y", "2a", 0, 0, 0], ["Au", "2b", "1/3", "2/3", 0.2162], ["Ge", "2b", "1/3", "2/3", 0.7917]], "relaxed_in": "r²SCAN+D4", "starting_structure": "a measured one from the Crystallography Open Database"}, "notes_on_the_results": {"notes": ["Sound, from the elastic constants by the DFT code's r²SCAN+D4: in a polycrystal 4.24 km/s lengthwise and 2.32 in shear, from a bulk modulus of 104 GPa, a shear modulus of 51.4 GPa and a density of 9.58 g/cm³. Its acoustic impedance is 40.6 MRayl.", "The three waves' speeds in km/s are 4.50, 2.53 and 2.25 along a; 3.53, 2.53 and 2.53 along c. Over all directions they range from 2.06 to 4.50.", "Debye temperature: 279 K, from a mean speed of 2.57 km/s, which is over the single crystal's directions and weights the slowest waves most.", "Cahill's model gives 0.62 W/(m K) at 300 K for the conductivity that its lattice would have as a glass, which is roughly the least that it could have.", "In r²SCAN+D4 it is a metal, whose electrons carry and scatter heat, so Slack's estimate is left out.", "A scan of these strained cells with the program dftd4 found no sharp step in D4."]}, "run_times": {"this_calculation": ["r²SCAN+D4 relaxation in a fixed cell for the elastic constants, 5 runs (6 atoms, 2,025 k-points): from 15 s (3 steps) to 2.4 min (6 steps) on 16 vCPUs (AMD EPYC), summing to 5.3 min.", "dftd4, D4 dispersion coefficients under strain (6 atoms): 1 s on 4 vCPUs (Intel Xeon).", "Together these used 86 vCPU-minutes."]}}